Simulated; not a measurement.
{"fragment": "SiHCl2", "formula": "SiHCl2", "covered_by": "Cl*, 14 in the cell, or 10.3 a nm²", "face": "C54-TiSi₂(111)", "about": "Part of a network of reactions for the thermal atomic layer deposition of TiSi2 on itself. The slab was cut from the crystal at rev-vdW-DF2's lattice (a = 4.805, b = 8.267, c = 8.541 Å), and is 6.9 Å thick, with its lowest 42% of atoms held and Si outermost. In rev-vdW-DF2 it had the lowest surface energy of 26 endings of 9 low-index faces that aren't polar, each in its smallest cell, at chemical potentials midway between those of the film's equilibria with its two neighbouring solids. In rev-vdW-DF2's tests of this slab with Cl, CO and an adatom, a finer k-mesh than the energies' moved an energy of adsorption by up to 0.01 eV (1.1%), a wider cell (where the site was the same) by 0.006 eV (0.5%), and more held layers by 0.04 eV (3.5%), where the percentages are of those energies' mean size. The film is taken to be this form of the crystal, though it may grow in another, or be amorphous.", "method": "Plane-wave PAW DFT in our DFT code. rev-vdW-DF2 made the structures and vibrations, from starts that learned potentials proposed, and r²SCAN+rVV10, optB88-vdW and RPBE are single points on those structures. optB88-vdW is close kin to rev-vdW-DF2, so their agreement shows little. RPBE has no dispersion, so it binds large fragments too weakly, to the slab and to each other. A star marks what is adsorbed. Energies are electronic, with no zero-point energy unless they say so. PET-MAD ran with D3 dispersion. The slab is Ti24Si48, with its lowest 30 atoms held, in a cell of 1.36 nm² by 25 Å, with a dipole correction. Its k-mesh is 2×2 shifted for structures and 3×3 for energies, which are extrapolated from a Gaussian smearing of 0.2 eV. Each energy had a search for lower electronic states. rev-vdW-DF2's also tested for a magnet, and the other methods have spin only where it found one. In a bond or a structure the slab's atoms are marked (s) and the layer's (l), and z is from the slab's highest atom under the layer alone. Atoms count as bonded within 1.22 times the sum of their covalent radii plus 0.1 Å, and hollows of different stacking aren't told apart. Wavenumbers are with the slab held still, so by the reduced mass the stretch of a bond to one of its atoms is too low, by up to about half where that atom is much the lighter. The layer is held still too, so the stretch of a heavy atom's bond to one of its light atoms can be several times too low. The layer's copies are spectators, and whatever the equation names is added to them. Every structure has that same count, which stay whole on the slab but are arranged anew, and its energy is taken against the layer alone, as its own search arranged it, which needn't be the lowest way. What is added can squeeze the spectators into the rest of a small cell, which can cost more than on a wide face at this coverage. Only a metal atom that is added, bare or in a complex, may bond to spectators, and not if one of its ligands is their like. Any other bond to one counts as another species, and so as another step. Whether such a layer would form, or last at a process's temperature, isn't tested here.", "the_layer_alone_in_rev-vdW-DF2": {"copies_by_their_bonds": {"Cl to 1 Si and 1 Ti": 6, "Cl to 1 Si": 6, "Cl to 1 Si and 2 Ti": 2}, "it_rebuilds_the_face": "It moves atoms of the slab by up to about 1.6 Å."}, "known_errors": ["Against 9 binding energies of H, O and small molecules on Ru, Rh and Ir, derived from measurements, the mean absolute error was 0.33 eV (29% of the mean size) in rev-vdW-DF2, 0.49 (43%) in r²SCAN+rVV10, 0.33 (29%) in optB88-vdW and 0.29 (25%) in RPBE. In rev-vdW-DF2, all of them were too strong. RPBE's error is mostly that of NH₃ and two alkanes, which it binds too weakly or not at all. In rev-vdW-DF2, 7 differences between them of over 0.2 eV (0.61 on average) were 25% off, and 100% had the right sign. So rev-vdW-DF2 missed our pass mark (0.2 eV and 25%, with differences under 50% off and 85% right in sign). Trends between faces are barely tested. No measured case had a halogen, a precursor or a large ligand, or was on Mo or a compound.", "That check is of clean faces. Among spectators only two values were checked, water's binding among O on Ru and CO's barrier to burning among O on Rh (with 0.44 of a layer, against the measured 0.5), and the mean absolute error was 0.18 eV (20% of the mean size) in rev-vdW-DF2, 0.33 (37%) in r²SCAN+rVV10, 0.18 (21%) in optB88-vdW and 0.27 (30%) in RPBE. These are too few for a pass.", "A lower arrangement may exist. A fragment that is no step's reactant has seldom had such a start.", "Of 161 random states and tops on covered faces, a search twice as long from another seed found one lower by over 0.1 eV for 29 (18%), by 1.12 eV at most, and only a higher one for 25. It found one for 1 of the 2 that had none.", "In 14 random cases with no spin in the narrower cells, VASP's r²SCAN+rVV10 gave the saddles' heights over their two ends within 0.008 eV of this program's on average (1.0% of their mean size), and 0.04 eV at worst."], "search": "The learned potential PET-MAD relaxed 68 starts, and then 32 changes to the lowest. Some were set aside, as a spectator rose out of contact with the slab (20 starts); one of the slab's atoms left its site (12 starts); it bonded to a spectator (5 starts); it broke up (3 starts). Another learned potential relaxed the lowest again. DFT relaxed 5 of the proposed structures.", "reaction": "2 HCl(g) + SiH4(g) → SiHCl2* + 2.5 H2(g)", "its_energy_eV": {"covered": {"rev-vdW-DF2": -1.78, "r²SCAN+rVV10": -1.82, "optB88-vdW": -1.91, "RPBE": -0.36, "range": "1.55 eV, 106% of their mean size (0.13 eV without RPBE)", "signs": "agree"}, "clean": {"rev-vdW-DF2": -2.3, "r²SCAN+rVV10": -2.29, "optB88-vdW": -2.34, "RPBE": -1.38}}, "rise_from_the_clean_face_eV": {"rev-vdW-DF2": 0.52, "r²SCAN+rVV10": 0.48, "optB88-vdW": 0.43, "RPBE": 1.02, "range": "0.59 eV, 96% of their mean size (0.09 eV without RPBE)", "signs": "agree"}, "in_rev-vdW-DF2": {"bonded": "Si to 1 Si", "bonded_on_the_clean_face": "Si to 1 Ti", "bonds_to_the_slab_Å": {"Si2–Si(s)": [2.42]}, "own_bonds_Å": {"Cl1–Si2": 2.06, "Si2–H3": 1.48, "Si2–Cl4": 2.07}, "bader_charge_e": 0.0, "bader_charges_e": {"Cl1": -0.72, "Si2": 2.06, "H3": -0.61, "Cl4": -0.72}, "work_function_eV": {"the_layer_alone": 5.46, "with_it": 5.51}, "wavenumbers_cm-1": "26 59 81 103 110 194 276 494 547 709 777 2182", "to_the_nearest_spectators_Å": ["Si2–Cl(l) 3.33", "Si2–Cl(l) 3.36", "Cl1–Cl(l) 3.39"], "structure_Å": "Cl1 0.00 0.00 2.68; Si2 0.17 1.95 2.05; H3 1.50 2.41 2.52; Cl4 -1.27 3.07 3.03; Si(s) -0.25 2.14 -0.32; Cl(l) 1.91 4.58 0.98; Cl(l) 2.42 0.73 -0.12; Cl(l) 1.41 -2.14 0.46"}, "doubts": ["Some of these results are doubtful; see the notes after them."], "notes_on_the_results": {"doubts": ["SiHCl2*, with the layer, moves an atom of the slab by about 2.09 Å, so it doesn't simply lie on the face as that was cut.", "In rev-vdW-DF2 2 of 5 starts of SiHCl2* didn't stay as they were. The lowest of those moved an atom of the surface by 3.2 Å, 0.22 eV below the given state, which may be short-lived."]}, "run_times": ["a search for a fragment's layers with the learned potential PET-MAD (96 atoms): 2,036 s on 16 vCPUs (AMD EPYC).", "anneals by molecular dynamics, and relaxations with a learned potential, and not DFT (86 atoms): 77 s on one shared H100.", "relaxations with a learned potential, and not DFT, 2 runs (86 to 90 atoms): 1 to 2 s each on one shared H100.", "rev-vdW-DF2 relaxation of a slab in our DFT code, 10 runs (86 to 90 atoms): 74 to 732 s each on 16 vCPUs (AMD EPYC, Intel Xeon).", "rev-vdW-DF2 single point on a slab in our DFT code, with a search for lower electronic states, 4 runs (86 to 90 atoms): 26 to 537 s each on 16 vCPUs (AMD EPYC, Intel Xeon).", "a search for a fragment's poses with the learned potential PET-MAD (76 atoms): 441 s on 16 vCPUs (AMD EPYC).", "a search for a fragment's poses among spectators with the learned potential PET-MAD (90 atoms): 584 s on 16 vCPUs (Intel Xeon).", "r²SCAN+rVV10 single point on a slab in our DFT code, with a search for lower electronic states, 2 runs (86 to 90 atoms): 108 to 192 s each on 16 vCPUs (AMD EPYC).", "optB88-vdW single point on a slab in our DFT code, with a search for lower electronic states, 2 runs (86 to 90 atoms): 93 to 147 s each on 16 vCPUs (Intel Xeon).", "RPBE single point on a slab in our DFT code, with a search for lower electronic states, 2 runs (86 to 90 atoms): 42 to 46 s each on 16 vCPUs (AMD EPYC).", "rev-vdW-DF2 force constants of an adsorbate by finite differences in our DFT code (90 atoms): 370 s on 16 vCPUs (AMD EPYC)."]}